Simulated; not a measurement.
{"formula": "CsTmSnCl6", "space_group": "P312", "property": "refractive index and optical absorption", "method": {"name": "r²SCAN+rVV10 by independent particles, moved to HSE06's gap, without excitons, local fields, phonons or spin–orbit coupling", "program": "our DFT code", "known_error": "We have no test with 4f electrons held in the core, and in our tests on 54 other crystals with direct gaps over 1.2 eV, it missed the refractive index measured below the gap by 3% on average."}, "notes": ["The 4f electrons of Tm are held in the core, so every transition from or to them is missing, and the real crystal can absorb light below these onsets.", "The onsets rest on HSE06's gap, which is too narrow in such halides, and leave out excitons, which lower a real edge and so take back part of that error. In our tests on five, that gap lay from 1.5 eV under the measured edge of absorption to 0.3 above it.", "Coordinates of k are in the reciprocal axes of the conventional cell.", "The remaining notes are on the crystal's structure and ground state.", "Tm is calculated as trivalent, with its 4f electrons held in the core, so their moment and levels are left out. Its PAW file is pslibrary's, regenerated with an added f projector that was set by agreement with VASP.", "Tm's empty 4f level may really lie below the conduction band, and narrow the gap.", "The gap in r²SCAN+rVV10 is usually too narrow, unless a real 4f level lies inside it.", "With spin–orbit coupling a gap in r²SCAN+rVV10 is usually too narrow, so it needn't be nearer the real one than the gap without.", "The ground state's values with spin–orbit coupling are our DFT code's without it, plus the changes that VASP finds in r²SCAN, since our DFT code can't add it with our PAW files that hold 4f electrons in the core."], "caution": "Some of these results are doubtful; see the notes after them.", "structure": {"cell": {"a": 7.164, "c": 7.259}, "sites": [["Cs", "1a", 0, 0, 0], ["Tm", "1d", "1/3", "2/3", 0.5], ["Sn", "1f", "2/3", "1/3", 0.5], ["Cl", "6l", 0.0243, 0.3885, 0.2912]], "relaxed_in": "r²SCAN+rVV10", "starting_structure": "a calculated one from the Alexandria database"}, "values": {"refractive_index_at_long_wavelengths": 1.75, "electronic_permittivity": 3.06, "refractive_index_at_589_nm": 1.79, "refractive_index_at_589_nm_by_polarisation": {"across c": 1.81, "along c": 1.76}, "birefringence_at_long_wavelengths": 0.044, "birefringence_at_589_nm": 0.052, "abbe_number": 23, "onset_of_direct_absorption_at_1_per_μm_eV": 4.9, "onset_above_band_gap_eV": 0.1, "onset_of_direct_absorption_at_10_per_μm_eV": 4.95, "direct_absorption_at_589_nm_per_μm": 0, "efficiency_of_an_ideal_solar_cell_0.5_μm_thick_by_direct_absorption_percent": 0.0}, "ground_state": {"method": "r²SCAN+rVV10", "program": "our DFT code", "energy_above_hull_meV_per_atom": 55, "magnetic_order_without_4f_moments": "none"}, "notes_on_the_results": {"notes": ["Every transition is moved up by 0.60 eV, which makes the least direct gap 4.90 eV, as in HSE06. The band gap in HSE06 is 4.80 eV, and without phonons nothing is absorbed between the two.", "The transition across r²SCAN+rVV10's least direct gap, at a point near k = (0.67, −0.33, 0.25), is allowed: its Kane energy 2|p|²/m is 2.19 eV, as a mean over polarisations (3.3 across c and 0.00 along c). Another strong transition lies only 0.15 eV higher, and isn't counted.", "The polarisations' onsets lie close together: their spread, from where one reaches 1 per μm to where all do, is 0.04 eV.", "Up to 12 eV, the mean ε₂, smoothed by 0.1 eV, has peaks of 6.1 at 5.2 eV, 5.9 at 7.6 eV and 2.9 at 10.9 eV.", "Spin–orbit coupling, which is left out, narrows the least direct gap by an estimated 0.27 eV, and may move the onsets by as much.", "The remaining notes are on the crystal's structure and ground state.", "The ground state's band edges weren't searched for again with spin–orbit coupling, so its gap with that may be too wide."]}, "run_times": {"this_property": ["Our DFT code, HSE06 single point with band energies (9 atoms, 3×3×3 k-mesh, bands at 6 k-points): 81 s on 16 vCPUs (Intel Xeon).", "Our DFT code, r²SCAN+rVV10 single point with independent-particle optics (9 atoms, 4×4×4 k-mesh, 99 bands, k·p interpolation between the k-points): 45 s on 4 vCPUs (Intel Xeon).", "Our DFT code, r²SCAN+rVV10 single point with independent-particle optics (9 atoms, 4×4×4 k-mesh, 1 k-point for the optics, 31 empty bands): 30 s on 4 vCPUs (Intel Xeon).", "Together these used 27 vCPU-minutes."]}}